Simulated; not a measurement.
{"formula": "BaCrP2O7", "space_group": "P-1", "property": "magnetic ground state among collinear orders", "method": {"name": "r²SCAN+U (U = 1 eV on Cr)", "program": "dft", "known_error": "On oxides and halides with a U in our tests, it told rightly whether a magnet has a net moment or is an antiferromagnet in 158 of 184, missed measured ordered moments by 0.3 μB on average, and gave an order to 10 of 11 that really have none."}, "notes": ["The moments are spins alone, and a site's is that within a sphere whose radius is about 0.4 of its atom's shortest bond.", "In our tests on oxides, the gap in r²SCAN with a U missed measured ones by 0.5 eV on average, and was about as often too wide as too narrow."], "caution": "Some of these results are doubtful; see the notes after them.", "structure": {"cell": {"a": 5.367, "b": 7.341, "c": 7.6, "alpha": 76.59, "beta": 90.27, "gamma": 86.14}, "sites": [["Ba", "2i", 0.2226, 0.229, 0.4273], ["Cr", "2i", 0.2052, 0.3509, 0.8998], ["P", "2i", 0.2762, 0.8232, 0.9022], ["P", "2i", 0.2865, 0.7352, 0.2897], ["O", "2i", 0.0643, 0.6117, 0.3006], ["O", "2i", 0.0679, 0.6869, 0.907], ["O", "2i", 0.2345, -0.0002, 0.7591], ["O", "2i", 0.2645, 0.8818, 0.0956], ["O", "2i", 0.2749, 0.8469, 0.4333], ["O", "2i", 0.4675, 0.2806, 0.1014], ["O", "2i", 0.4665, 0.3833, 0.7031]], "relaxed_in": "r²SCAN+U (U = 1 eV on Cr)", "starting_structure": "a measured one from the Crystallography Open Database"}, "values": {"magnetic_order": "antiferromagnetic", "kind_of_order_is_decided_in_this_method": true, "net_moment_μB_per_formula_unit": 0.0, "site_moments_μB": {"Cr": [3.13, -3.13]}, "list_of_orders": [{"order": "the ground state's order (spins opposed in all of the Cr–Cr pairs at 3.59 Å, none at 4.42 Å, all at 5.62 Å and all at 6.30 Å)", "energy_meV_per_magnetic_atom": -1.1}, {"order": "spins opposed in all of the Cr–Cr pairs at 3.59 Å, none at 4.42 Å, all at 5.62 Å and none at 6.30 Å", "energy_meV_per_magnetic_atom": -1.1}, {"order": "spins opposed in all of the Cr–Cr pairs at 3.59 Å, none at 4.42 Å, none at 5.62 Å and none at 6.30 Å", "energy_meV_per_magnetic_atom": -1.0}, {"order": "spins opposed in all of the Cr–Cr pairs at 3.59 Å, none at 4.42 Å, none at 5.62 Å and all at 6.30 Å", "energy_meV_per_magnetic_atom": -1.0}, {"order": "parallel spins", "energy_meV_per_magnetic_atom": 0}]}, "ground_state": {"method": "r²SCAN+U", "program": "dft", "energy_above_hull_meV_per_atom": 1}, "notes_on_the_results": {"notes": ["By their coarse meshes of k-points, the list's energies can be several meV off.", "Spins are opposed in all of the Cr–Cr pairs at 3.59 Å and in none at 4.42 Å. The spins form alternating (1 0 −2) layers, 3.1 Å apart.", "This is the lowest state found from 16 collinear starts. The list's distances and energies, per Cr, are from rougher runs with fewer k-points, on the structure relaxed from parallel spins. With the full k-points, and relaxed only where that promised a gain, this state lies 1.1 meV per Cr below parallel spins. The list leaves out further states, from −0.8 up.", "The electrons with a U may settle in several states, and this is the lowest that a search found in this cell."]}}